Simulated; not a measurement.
{"formula": "Nb5Si3", "space_group": "P6_3/mcm", "property": "shifts of the vibrations at Γ with pressure", "method": {"name": "harmonic modes at Γ, from force constants by perturbation theory in r²SCAN, in cells with 2% less and more volume, with the shape and atoms relaxed", "program": "The DFT code, with our own scripts for the modes and their slopes", "known_error": "In our only test on a metal, Sb, the slope was nearly twice the measured one, while in 14 insulators without moments, half of 62 measured slopes, all under 10 cm⁻¹ per GPa, were met within 0.4."}, "notes": ["A Grüneisen parameter is −d ln ν/d ln V, and a slope is that times the frequency over the bulk modulus, both at zero pressure and 0 K.", "Under 50 cm⁻¹ neither a Grüneisen parameter nor a slope counts as a value, since a small error in the forces can change them much.", "In our tests, two codes' Grüneisen parameters differed by up to 0.15 for lines above 170 cm⁻¹, and mostly by up to 0.4 for those from 90 to 150, and none under 90 was compared. For a line near 90 cm⁻¹ that pressure softens fast, they were −5.9 and −4.4.", "In our tests on 20 non-magnetic metals in r²SCAN, 1.5 times the k-points along each axis changed the highest line's Grüneisen parameter by 3% or less in 18, and by 10 and 14% in the other two.", "The k-points can move a metal's low modes far: in our tests a denser mesh raised one by half in one metal, and made a large imaginary one real in another.", "Wavevectors q are in the reciprocal axes of the conventional cell.", "The remaining notes are on the crystal's structure and ground state.", "A real form can lie above another if it is made at high pressure or temperature. DFT can also misrank two forms, as r²SCAN puts rutile above anatase, and hcp Co above bcc."], "caution": "Some of these results are doubtful; see the notes after them.", "structure": {"cell": {"a": 7.557, "c": 5.25}, "sites": [["Nb", "4d", "1/3", "2/3", 0], ["Nb", "6g", 0.2506, 0, 0.25], ["Si", "6g", 0.607, 0, 0.25]], "relaxed_in": "r²SCAN", "starting_structure": "a calculated one from the Materials Project"}, "values": {"highest_mode_slope_cm-1_per_GPa": 3.7, "highest_mode_gruneisen_parameter": 1.64, "least_gruneisen_parameter_of_modes_from_50_cm-1": 0.4, "modes": [{"frequency_cm-1": 21, "symmetry": "E1g", "allowed_in": "Raman", "gruneisen_parameter": null, "slope_cm-1_per_GPa": null, "kinetic_energy_and_motion": "Nb 90%"}, {"frequency_cm-1": 45, "symmetry": "B1u", "allowed_in": "neither Raman nor infrared", "gruneisen_parameter": null, "slope_cm-1_per_GPa": null, "kinetic_energy_and_motion": "Nb 93%"}, {"frequency_cm-1": 114, "symmetry": "E2u", "allowed_in": "neither Raman nor infrared", "gruneisen_parameter": 2.9, "slope_cm-1_per_GPa": 1.7, "kinetic_energy_and_motion": "Nb 93%"}, {"frequency_cm-1": 122, "symmetry": "B2g", "allowed_in": "neither Raman nor infrared", "gruneisen_parameter": 2.5, "slope_cm-1_per_GPa": 1.5, "kinetic_energy_and_motion": "Nb 94%"}, {"frequency_cm-1": 145, "symmetry": "E1g", "allowed_in": "Raman", "gruneisen_parameter": 0.6, "slope_cm-1_per_GPa": 0.4, "kinetic_energy_and_motion": "Nb 66%, Si 34%"}, {"frequency_cm-1": 146, "symmetry": "E2g", "allowed_in": "Raman", "gruneisen_parameter": 1.5, "slope_cm-1_per_GPa": 1.1, "kinetic_energy_and_motion": "Nb 82%, Si 18%"}, {"frequency_cm-1": 155, "symmetry": "A2u", "allowed_in": "infrared", "gruneisen_parameter": 1.7, "slope_cm-1_per_GPa": 1.3, "kinetic_energy_and_motion": "Nb 95%"}, {"frequency_cm-1": 156, "symmetry": "B1g", "allowed_in": "neither Raman nor infrared", "gruneisen_parameter": 1.8, "slope_cm-1_per_GPa": 1.5, "kinetic_energy_and_motion": "Nb 100%"}, {"frequency_cm-1": 156, "symmetry": "E2g", "allowed_in": "Raman", "gruneisen_parameter": 0.4, "slope_cm-1_per_GPa": 0.3, "kinetic_energy_and_motion": "Nb 99%"}, {"frequency_cm-1": 160, "symmetry": "A1g", "allowed_in": "Raman", "gruneisen_parameter": 1.6, "slope_cm-1_per_GPa": 1.3, "kinetic_energy_and_motion": "Nb 93%"}, {"frequency_cm-1": 166, "symmetry": "A2g", "allowed_in": "neither Raman nor infrared", "gruneisen_parameter": 2.1, "slope_cm-1_per_GPa": 1.8, "kinetic_energy_and_motion": "Nb 91%"}, {"frequency_cm-1": 178, "symmetry": "E1u", "allowed_in": "infrared", "gruneisen_parameter": 1.35, "slope_cm-1_per_GPa": 1.2, "kinetic_energy_and_motion": "Nb 98%"}, {"frequency_cm-1": 186, "symmetry": "B2u", "allowed_in": "neither Raman nor infrared", "gruneisen_parameter": 1.53, "slope_cm-1_per_GPa": 1.5, "kinetic_energy_and_motion": "Nb 94%"}, {"frequency_cm-1": 195, "symmetry": "E2u", "allowed_in": "neither Raman nor infrared", "gruneisen_parameter": 1.54, "slope_cm-1_per_GPa": 1.5, "kinetic_energy_and_motion": "Nb 89%"}, {"frequency_cm-1": 201, "symmetry": "E1u", "allowed_in": "infrared", "gruneisen_parameter": 1.58, "slope_cm-1_per_GPa": 1.6, "kinetic_energy_and_motion": "Nb 93%"}, {"frequency_cm-1": 210, "symmetry": "E2g", "allowed_in": "Raman", "gruneisen_parameter": 1.76, "slope_cm-1_per_GPa": 1.9, "kinetic_energy_and_motion": "Nb 97%"}, {"frequency_cm-1": 259, "symmetry": "B2g", "allowed_in": "neither Raman nor infrared", "gruneisen_parameter": 1.65, "slope_cm-1_per_GPa": 2.2, "kinetic_energy_and_motion": "Si 94%; stretches Nb–Si"}, {"frequency_cm-1": 265, "symmetry": "A2u", "allowed_in": "infrared", "gruneisen_parameter": 1.71, "slope_cm-1_per_GPa": 2.3, "kinetic_energy_and_motion": "Si 79%, Nb 21%; stretches Nb–Si"}, {"frequency_cm-1": 273, "symmetry": "E2u", "allowed_in": "neither Raman nor infrared", "gruneisen_parameter": 1.61, "slope_cm-1_per_GPa": 2.3, "kinetic_energy_and_motion": "Si 82%, Nb 18%; stretches Nb–Si"}, {"frequency_cm-1": 303, "symmetry": "E1g", "allowed_in": "Raman", "gruneisen_parameter": 1.75, "slope_cm-1_per_GPa": 2.7, "kinetic_energy_and_motion": "Si 56%, Nb 44%; stretches Nb–Si"}, {"frequency_cm-1": 307, "symmetry": "A2g", "allowed_in": "neither Raman nor infrared", "gruneisen_parameter": 1.48, "slope_cm-1_per_GPa": 2.3, "kinetic_energy_and_motion": "Nb 90%"}, {"frequency_cm-1": 323, "symmetry": "B1u", "allowed_in": "neither Raman nor infrared", "gruneisen_parameter": 1.49, "slope_cm-1_per_GPa": 2.5, "kinetic_energy_and_motion": "Nb 72%, Si 28%"}, {"frequency_cm-1": 360, "symmetry": "A1g", "allowed_in": "Raman", "gruneisen_parameter": 1.34, "slope_cm-1_per_GPa": 2.5, "kinetic_energy_and_motion": "Si 93%; stretches Nb–Si"}, {"frequency_cm-1": 364, "symmetry": "B1u", "allowed_in": "neither Raman nor infrared", "gruneisen_parameter": 1.45, "slope_cm-1_per_GPa": 2.7, "kinetic_energy_and_motion": "Si 65%, Nb 35%; stretches Nb–Si"}, {"frequency_cm-1": 367, "symmetry": "E1u", "allowed_in": "infrared", "gruneisen_parameter": 1.43, "slope_cm-1_per_GPa": 2.7, "kinetic_energy_and_motion": "Si 87%; stretches Nb–Si"}, {"frequency_cm-1": 369, "symmetry": "E2g", "allowed_in": "Raman", "gruneisen_parameter": 1.46, "slope_cm-1_per_GPa": 2.8, "kinetic_energy_and_motion": "Si 82%, Nb 18%; stretches Nb–Si"}, {"frequency_cm-1": 420, "symmetry": "E2g", "allowed_in": "Raman", "gruneisen_parameter": 1.5, "slope_cm-1_per_GPa": 3.2, "kinetic_energy_and_motion": "Si 97%; stretches Nb–Si"}, {"frequency_cm-1": 424, "symmetry": "E1u", "allowed_in": "infrared", "gruneisen_parameter": 1.56, "slope_cm-1_per_GPa": 3.4, "kinetic_energy_and_motion": "Si 88%; stretches Nb–Si"}, {"frequency_cm-1": 434, "symmetry": "B2u", "allowed_in": "neither Raman nor infrared", "gruneisen_parameter": 1.47, "slope_cm-1_per_GPa": 3.3, "kinetic_energy_and_motion": "Si 94%; stretches Nb–Si"}, {"frequency_cm-1": 437, "symmetry": "A2g", "allowed_in": "neither Raman nor infrared", "gruneisen_parameter": 1.64, "slope_cm-1_per_GPa": 3.7, "kinetic_energy_and_motion": "Si 82%, Nb 18%; stretches Nb–Si"}], "bulk_modulus_GPa": 195, "percent_change_of_axes_for_1_percent_of_volume": {"a": 0.32, "c": 0.36}}, "ground_state": {"method": "r²SCAN", "program": "dft", "energy_above_hull_meV_per_atom": 107, "magnetic_order": "none"}, "notes_on_the_results": {"notes": ["The line at 21 cm⁻¹ would turn imaginary within the range of volume, so its slope holds only close to the relaxed crystal.", "If it's really a metal, free electrons largely hide the infrared lines.", "Its harmonic spectrum, by frozen waves, has a mode of 50i cm⁻¹ at q = (0, 0, 1/4), so the crystal may distort at 0 K, and all of this is for the undistorted structure.", "The remaining notes are on the crystal's structure and ground state.", "The crystal lies 107 meV per atom above another structure of this formula, a measured one (COD 1528784) in space group I4/mcm."]}, "run_times": {"this_property": ["r²SCAN relaxation in a fixed cell, 5 runs (16 atoms, 490 k-points): from 11 s (2 steps) to 20 s (4 steps) on 16 vCPUs (AMD EPYC), summing to 74 s.", "r²SCAN DFPT Γ-point phonons with their ground state, 3 runs (16 atoms, 490 k-points): 14 to 19 min each on 16 vCPUs (AMD EPYC), summing to 47 min.", "Together these used 13 vCPU-hours."]}}